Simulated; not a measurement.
{"title": "Selective deposition: MoCl₅ [molybdenum pentachloride] on a layer of the inhibitor SiMe₃(NMe₂) [(dimethylamino)trimethylsilane] on bare Pt(111)", "layer": {"each_molecule_binds_by": "SiMe₃(NMe₂) → SiC₅H₁₄N* + ½ H₂", "molecules_in_the_full_cell": 3, "molecules_per_nm2": 1.8, "note": "The layer is taken as given here, whether or not it would form and last at a process's temperature."}, "notation": "A star marks what is bound to the surface, and an inhibitor's group is written as its formula in square brackets.", "series": [{"series": "Selective deposition: MoCl₅ [molybdenum pentachloride] on a layer of SiMe₃(NMe₂) [(dimethylamino)trimethylsilane] on each surface", "what_changes": "the surface"}, {"series": "Selective deposition: each precursor on a layer of SiMe₃(NMe₂) [(dimethylamino)trimethylsilane] on bare Pt(111)", "what_changes": "the precursor"}, {"series": "Selective deposition: MoCl₅ [molybdenum pentachloride] on a layer of each inhibitor on bare Pt(111)", "what_changes": "the inhibitor"}], "method": {"slab": "The slab was cut from the bulk crystal, with 4 atomic layers. The lowest 2 are held at the bulk's places. Its pattern was then repeated in a wider cell. Learned potentials proposed the layer's packing. For this record DFT relaxed all but the 50 held atoms of the slab's 163 (Pt₁₀₀Si₃C₁₅H₄₂N₃), in a periodic cell of 13.88 by 13.88 Å at 120° (1.67 nm²) that is 27.5 Å high. Those atoms and that height are the full layer's.", "dft": "Plane-wave PAW DFT, with a cutoff of 570 eV (around which the plane waves fade out), a 2×2 mesh of k-points shifted from Γ by 0.5 and 0.5 of a step, Gaussian smearing of 0.2 eV and a dipole correction. Each gas is one molecule in a box, at the same cutoff. Structures were converged on r²SCAN+rVV10's own forces, to 0.05 eV/Å, or at worst 0.1, unless a doubt says otherwise, by our optimiser, in which a learned potential only chooses the next point. Each energy is then a single point with a search for lower electronic states, magnetic ones included. The values in optB88-vdW and rev-vdW-DF2 are such single points on r²SCAN+rVV10's structures, and not those methods' own minima or saddles.", "search": "The structures were proposed by the potential PET-MAD (PET-MAD-S 1.6, learned from r²SCAN without spin), with D3(BJ) added. For binding, the whole precursor was dropped on the layer from up to 32 starts, and the lowest were briefly annealed with the layer. A reaction's own start counts as bound too, unless the potential's way in to it has a hump that would hinder it. A lower start behind such a hump is noted, or listed as a reaction if it binds by over 1.8 eV. Each search's energies count from the lowest, in DFT, of a few forms of the layer alone, among them any lower one that it had itself made. These reactions were searched, unless a note says otherwise: the sort that is fastest on the clean face and up to two others, at the roomiest places that the layer leaves, and the likeliest of a few sorts of attack on the inhibitor. For each, the precursor was lowered into the layer from up to 32 starts, held with its bonds half made, and annealed. The lowest structures were climbed to saddles, or scanned along those bonds. Where the top was low, the precursor was also drawn back out by stages, to look for a higher point on its way in. DFT then converged the best path's top and its products, but didn't follow the path between them. A saddle has a negative curvature in DFT along the reacting bonds, and may have soft unstable motions besides. Where none was reached, the top is a structure that springs held, without the springs' energy, which can lie above or below the true saddle. Where the way in has a top too, the values are for the one whose free energy at 500 K is estimated to be higher, and each rate takes whichever is higher by its own method and temperature. A second learned potential also annealed some of the best structures, and its structure is used where DFT found that clearly lower. A lower pose or path, or another reaction altogether, may exist.", "states": "All of these are r²SCAN+rVV10's, unless a key names another method. An atom's number is its place in the cell, and a bonded neighbour is any atom within about 1.3 times the sum of the covalent radii, which at a saddle can be a mere contact. Energies count from the surface before the step, with any arriving gas far away. Atoms' moments are Hirshfeld's. The dipole is the whole cell's, and is positive where its positive end is on top. The room above a site is the mean distance to the inhibitors' nearest heavy atom from points 1.5, 3 and 4.5 Å above it, each counted up to 6 Å. Positions are those of the precursor and the atoms that hold it, with the vacuum along +z.", "rates": "Rates are by transition-state theory, from each named method's energies on r²SCAN+rVV10's structures, with a value for each temperature. The spread is the range of the methods' logarithms. rev-vdW-DF2 and optB88-vdW are close kin, so their agreement shows little. Gases are ideal, with their translation, rigid rotation, symmetry number and spin. Vibrations from the clean face are r²SCAN+rVV10's harmonic ones for the same sort of state without the inhibitor, so they leave out any entropy that crowding takes. Estimated vibrations come from a rule of ours, which turns a gas's rigid motions into soft vibrations and is fitted to calculated ones, so their prefactors are only typical ones. On 919 calculated states, most of them outside that fit, it misses the free energy's thermal part by 12% on average (about 13-fold in a rate at 280 °C), and by far more with bulky ligands, so it's shifted to match a like calculated state where there is one. Every site is taken to cover 0.2 nm², to match the calculated one, to ignore its neighbours and to trap each molecule that strikes it while it's empty. Desorption follows from that by detailed balance. “At once” marks a constant over kT/h, about 10¹³ s⁻¹, where this theory fails and no spread is given. A reaction's rate is how fast an unreacted site is converted for good, if that were its only reaction. A product can fall back until its by-product leaves, or until a further step uses it up, which is assumed to take a second. Only the time that a site spends unreacted is counted, so a rate can exceed that step's. The rate includes the wait for a molecule, so it can't exceed the collisions, and methods that all reach that limit may still differ on the barrier. Tunnelling, other conformers and a weakly bound molecule's free gliding are left out, so the spread isn't the whole error. These are single steps on an ideal face, and not rates of growth."}, "known_errors": ["This method's transition states missed our check against measurements: r²SCAN+rVV10 put 18 of 19, mostly of small molecules on silicon and metals, lower against the gas than experiments do, and was off by 0.38 eV on average (76% of their mean size, or 3.7 decades in a rate at 250 °C), and rev-vdW-DF2 by 0.30 eV (59%). A second check judged r²SCAN+rVV10's mean errors by pass marks that we fixed beforehand. Its measurements are mostly of small molecules, and its desorptions mostly of weakly bound ones, near 200 K. The 55 free-energy barriers to desorption from metals were 22% off, mostly too high, which passes, but is no better than guessing one value for all (rev-vdW-DF2 was 30% off, mostly too low, and misses). Without Au and Ag r²SCAN+rVV10's error is 32%, which would miss. The 31 on bare oxides and graphite were 18% off, which passes (rev-vdW-DF2 was 29% off, and misses). The 20 prefactors of desorption were 1.5 decades off, mostly too high, which only just passes, but is no better than guessing one value for all. The 16 free-energy barriers to a first reaction on metals were 26% off, mostly too low, which misses (rev-vdW-DF2 was 26% off, mostly too low, and misses). The 14 free-energy barriers to a layer's decomposition on metals were 51% off, mostly too high, which misses, and is no better than guessing one value for all (rev-vdW-DF2 was 50% off, and misses). The worst was four times too high, in a perfect layer that left its fragments no free site, and 3 more layers gave no value. The 10 chances that a precursor reacts at a collision were 4.2 decades off, too high in 8, which misses, and is no better than guessing one value for all (rev-vdW-DF2 was 4.0 decades off, too high in 8, and misses). About half of those references are our estimates from the dose that saturates a face, whereas the calculation is for its best site. The 12 chances that H₂ or CH₄ reacts at a collision with a metal were 1.6 decades off, too high in 12, which passes (rev-vdW-DF2 was 1.0 decades off, too high in 10, and passes). The 43 full layers' densities were 27% off, which misses. On metals the outcome was right for 42 of 43 molecules that react on heating, and 18 of 27 that leave whole, which misses. Another 5 of its slowest cases hadn't ended. No rate was checked for a precursor of Mo, Ru or Hf, on a native oxide, or for any precursor on a layer.", "The layer is one packing in a small periodic cell, on an ideal slab, and a missing molecule repeats in every cell. A real layer has a range of gaps, and boundaries and dirt, and can spread aside to make room. A co-reactant can also change it, as by hydrolysing a silane's remaining ligands. So these numbers don't say whether a real film grows. No barrier in a layer has been checked against a measurement.", "Forty cases on layers were searched again, from another seed and with twice the effort. In r²SCAN+rVV10, 76 bound states moved by 0.06 eV on average (5% of the binding), and three were lower by 0.2 to 0.9 eV. 126 reactions' tops moved by 0.15 eV (13% of their mean distance from the gas's level): 12 were lower by 0.2 to 1.3 eV, and 14 higher by 0.2 to 1.0. So the fastest rate at 250 °C moved over a hundredfold on 17 of 75 faces. Both searches share their potentials and their rules for sites, and can miss the same path.", "Outside the rates, energies are electronic ones, extrapolated to no smearing, with no zero-point, thermal or entropy terms and no spin–orbit coupling. They hold for this slab and coverage, and the slab's size wasn't varied for this case.", "These are calculated steps on ideal slabs, and no forecast of whether or where a film grows, even where the methods agree. A rule that we built on such steps called 22 of 50 published cases of selective deposition rightly (44%), where always saying “no selectivity” gets 25."], "on_the_full_layer": {"the_layer_alone": {"room_above_the_roomiest_site_Å": 2.9, "work_function_eV": 3.6, "dipole_e_Å": 2.05}, "binding": {"doubts": ["Some of these results are doubtful; see the notes after them."], "value": {"quantity": "adsorption energy of the whole precursor, which is negative where it binds", "eV": {"r²SCAN+rVV10": -2.14, "optB88-vdW": -1.63, "rev-vdW-DF2": -1.47}, "agreement": "The slab's 3 methods with dispersion agree on the sign, and span 0.67 eV, or 31% of r²SCAN+rVV10's value."}, "held_by": "bonding of its Mo to the face's Pt and bonding of its Cl to the face's Pt", "shortest_distances_Å": {"its Cl to the face's Pt": 2.4, "its Mo to the face's Pt": 2.51}, "height_of_its_Mo_above_the_undisturbed_layer's_highest_heavy_atom_Å": -2.5, "bader_charge_of_the_bound_molecule_e": -0.74, "notes": ["In optB88-vdW the atoms' moments differ much from r²SCAN+rVV10's in the bound precursor.", "In rev-vdW-DF2 the atoms' moments differ much from r²SCAN+rVV10's in the bound precursor."], "notes_on_the_results": {"doubts": ["The search moved inhibitors by up to 3.2 Å across the face, and the energies include that. No barrier to those moves was calculated, so the layer may block more than this shows."]}}, "reactions": [{"sort": "scission of its Mo–Cl bond", "equation": "MoCl₅ → MoCl₄* + Cl*", "outcome": "DFT converged a saddle.", "doubts": ["Some of these results are doubtful; see the notes after them."], "values": [{"quantity": "energy of the saddle, from the layer and the gas apart", "eV": {"r²SCAN+rVV10": -1.81, "optB88-vdW": -1.43, "rev-vdW-DF2": -1.29}, "agreement": "The slab's 3 methods with dispersion agree on the sign, and span 0.52 eV, or 29% of r²SCAN+rVV10's value."}, {"quantity": "barrier, from the bound precursor to the saddle", "eV": {"r²SCAN+rVV10": 0.34, "optB88-vdW": 0.2, "rev-vdW-DF2": 0.18}, "agreement": "The slab's 3 methods with dispersion span 0.16 eV, or 47% of r²SCAN+rVV10's value."}, {"quantity": "that top less the same reaction's on the clean face, each from its own reactants apart, in its own cell and at its own best site, which needn't be the same one", "eV": {"r²SCAN+rVV10": 1.3, "optB88-vdW": 0.92, "rev-vdW-DF2": 1.07}, "agreement": "The slab's 3 methods with dispersion agree on the sign, and span 0.38 eV, or 29% of r²SCAN+rVV10's value."}, {"quantity": "reaction energy with all the products on the surface, from the layer and the gas apart", "eV": {"r²SCAN+rVV10": -2.16, "optB88-vdW": -1.69, "rev-vdW-DF2": -1.59}, "agreement": "The slab's 3 methods with dispersion agree on the sign, and span 0.57 eV, or 26% of r²SCAN+rVV10's value."}], "notes": ["In optB88-vdW the atoms' moments differ much from r²SCAN+rVV10's in the reaction's top and the products on the surface.", "In rev-vdW-DF2 the atoms' moments differ much from r²SCAN+rVV10's in the reaction's top and the products on the surface."], "states": [{"state": "the reaction's top", "energy_eV": -1.81, "lengths_Å": {"Mo164–Cl165": 3.26, "Mo164–Pt93": 3.81, "Cl165–Pt96": 3.17}, "height_of_its_Mo_above_the_undisturbed_layer's_highest_heavy_atom_Å": -2.7, "bonded_neighbours_Å": {"Pt93": "Cl165 2.54, 9 Pt at 2.71 to 2.87", "Pt96": "9 Pt at 2.70 to 2.92", "Mo164": "Cl169 2.32, Cl168 2.32, Cl167 2.43, Cl166 2.51, Pt94 2.51, Pt90 2.83, Pt89 2.83", "Cl165": "Pt97 2.41, Pt93 2.54"}, "bader_charges_e": {"Pt93": 0.06, "Pt96": -0.04, "Mo164": 1.71, "Cl165": -0.41}, "moments_muB": {"cell": -0.97, "Pt93": -0.01, "Pt96": -0.01, "Mo164": 1.2, "Cl165": 0.0}, "work_function_eV": 4.52, "dipole_e_Å": 1.21}, {"state": "the products on the surface", "energy_eV": -2.16, "lengths_Å": {"Mo164–Cl165": 4.46, "Mo164–Pt93": 4.06, "Cl165–Pt96": 2.41}, "height_of_its_Mo_above_the_undisturbed_layer's_highest_heavy_atom_Å": -2.7, "bonded_neighbours_Å": {"Pt93": "Cl165 2.57, 9 Pt at 2.67 to 3.01", "Pt96": "Cl165 2.41, 9 Pt at 2.63 to 3.01", "Mo164": "Cl168 2.33, Cl169 2.35, Cl167 2.42, Cl166 2.49, Pt90 2.53, Pt94 2.64, Pt89 2.80", "Cl165": "Pt96 2.41, Pt97 2.41, Pt93 2.57"}, "bader_charges_e": {"Pt93": 0.04, "Pt96": 0.06, "Mo164": 1.7, "Cl165": -0.34}, "moments_muB": {"cell": -0.78, "Pt93": -0.02, "Pt96": -0.01, "Mo164": 1.08, "Cl165": 0.0}, "work_function_eV": 4.49, "dipole_e_Å": 1.24}], "positions_Å": {"the reaction's top": "Pt76 13.92 6.46 12.85; Pt89 9.73 4.05 12.92; Pt90 11.09 6.46 12.91; Pt93 11.10 1.63 12.73; Pt94 12.53 4.09 12.79; Pt96 12.53 -0.84 12.72; Pt97 13.97 1.70 12.83; Mo164 11.52 4.63 15.03; Cl165 12.58 1.55 14.80; Cl166 13.58 6.06 15.19; Cl167 9.43 3.43 15.31; Cl168 12.19 3.83 17.10; Cl169 10.45 6.42 16.04"}, "notes_on_the_results": {"doubts": ["Its saddle wasn't followed down to the reactants and the products.", "The search moved inhibitors by up to 3.2 Å across the face, and the energies include that. No barrier to those moves was calculated, so the layer may block more than this shows."]}}], "not_searched": ["No further reaction was searched, since in the learned potential the precursor reacts freely with the face itself."], "rates": {"celsius": [250, 400, 550], "gas_pressure_Pa": 10, "log10_collisions_with_a_site_per_second": [4.1, 4.1, 4.0], "the_whole_molecule": {"vibrations": "estimated", "entropy_of_adsorption_J_per_mol_K_at_400_C_and_1_bar": -197, "desorption": {"log10_prefactor_per_second_at_400_C": 18.2, "arrhenius_activation_energy_eV_at_400_C": {"r²SCAN+rVV10": 2.06, "rev-vdW-DF2": 1.39, "optB88-vdW": 1.55}, "log10_rate_constant_per_second": {"r²SCAN+rVV10": [-1.7, 2.7, 5.5], "rev-vdW-DF2": [4.8, 7.8, 9.6], "optB88-vdW": [3.2, 6.6, 8.7], "spread": [6.5, 5.1, 4.1]}}, "log10_share_of_sites_taken_if_it_did_not_react": {"r²SCAN+rVV10": [0.0, 0.0, -1.5], "rev-vdW-DF2": [-0.7, -3.7, -5.6], "optB88-vdW": [-0.1, -2.5, -4.6], "spread": [0.7, 3.7, 4.1]}}, "reactions": [{"equation": "MoCl₅ → MoCl₄* + Cl*", "note": "By r²SCAN+rVV10 at 250 °C its product mostly falls back, so its rate rests on the assumed further step, and would be higher if that is quicker.", "vibrations": "from the clean face and estimated", "over_its_transition_state_from_the_bound_molecule": {"log10_prefactor_per_second_at_400_C": 13.2, "arrhenius_activation_energy_eV_at_400_C": {"r²SCAN+rVV10": 0.39, "rev-vdW-DF2": 0.24, "optB88-vdW": 0.26}, "log10_rate_constant_per_second": {"r²SCAN+rVV10": [9.4, 10.2, 10.8], "rev-vdW-DF2": [10.9, 11.4, 11.7], "optB88-vdW": [10.7, 11.2, 11.6], "spread": [1.5, 1.2, 0.9]}}, "log10_reverse_rate_constant_per_second": {"r²SCAN+rVV10": [9.1, 9.9, 10.3], "rev-vdW-DF2": [9.6, 10.2, 10.6], "optB88-vdW": [10.0, 10.5, 10.9], "spread": [0.9, 0.6, 0.6]}, "log10_rate_of_first_reaching_its_product_per_site_per_second": {"r²SCAN+rVV10": [4.1, 4.1, 4.0], "rev-vdW-DF2": [4.1, 4.1, 4.0], "optB88-vdW": [4.1, 4.1, 4.0], "spread": [0.0, 0.0, 0.0]}, "log10_rate_per_site_per_second": {"r²SCAN+rVV10": [0.3, 0.4, -1.1], "rev-vdW-DF2": [0.6, -2.5, -4.5], "optB88-vdW": [0.7, -1.8, -3.9], "spread": [0.4, 2.9, 3.4]}}]}}, "on_the_layer_with_one_molecule_missing": {"the_layer_alone": {"room_above_the_roomiest_site_Å": 4.9, "work_function_eV": 4.03, "dipole_e_Å": 1.64}, "binding": {"value": {"quantity": "adsorption energy of the whole precursor, which is negative where it binds", "eV": {"r²SCAN+rVV10": -3.71, "optB88-vdW": -3.01, "rev-vdW-DF2": -3.01}, "agreement": "The slab's 3 methods with dispersion agree on the sign, and span 0.70 eV, or 19% of r²SCAN+rVV10's value."}, "held_by": "bonding of its Mo to the face's Pt and bonding of its Cl to the face's Pt", "shortest_distances_Å": {"its Cl to the face's Pt": 2.4, "its Mo to the face's Pt": 2.53}, "height_of_its_Mo_above_the_undisturbed_layer's_highest_heavy_atom_Å": -2.7, "bader_charge_of_the_bound_molecule_e": -0.62, "notes": ["In optB88-vdW the atoms' moments differ much from r²SCAN+rVV10's in the bound precursor.", "In rev-vdW-DF2 the atoms' moments differ much from r²SCAN+rVV10's in the bound precursor."]}, "reactions": [{"sort": "scission of its Mo–Cl bond", "equation": "MoCl₅ → MoCl₄* + Cl*", "outcome": "DFT converged a saddle. On the way in between the inhibitors, the potential found no hump that lay above both its own top of the reaction and a level 1.1 eV under the gas.", "doubts": ["Some of these results are doubtful; see the notes after them."], "values": [{"quantity": "energy of the saddle, from the layer and the gas apart", "eV": {"r²SCAN+rVV10": -3.63, "optB88-vdW": -2.9, "rev-vdW-DF2": -2.82}, "agreement": "The slab's 3 methods with dispersion agree on the sign, and span 0.81 eV, or 22% of r²SCAN+rVV10's value."}, {"quantity": "barrier, from the bound precursor to the saddle", "eV": {"r²SCAN+rVV10": 0.08, "optB88-vdW": 0.11, "rev-vdW-DF2": 0.19}, "agreement": "The slab's 3 methods with dispersion span 0.11 eV, about a value near zero."}, {"quantity": "that top less the same reaction's on the clean face, each from its own reactants apart, in its own cell and at its own best site, which needn't be the same one", "eV": {"r²SCAN+rVV10": -0.53, "optB88-vdW": -0.55, "rev-vdW-DF2": -0.46}, "agreement": "The slab's 3 methods with dispersion agree on the sign, and span 0.09 eV, or 17% of r²SCAN+rVV10's value."}, {"quantity": "reaction energy with all the products on the surface, from the layer and the gas apart", "eV": {"r²SCAN+rVV10": -3.82, "optB88-vdW": -3.06, "rev-vdW-DF2": -2.98}, "agreement": "The slab's 3 methods with dispersion agree on the sign, and span 0.84 eV, or 22% of r²SCAN+rVV10's value."}], "states": [{"state": "the reaction's top", "energy_eV": -3.63, "lengths_Å": {"Mo143–Cl144": 3.47, "Mo143–Pt85": 2.5, "Cl144–Pt98": 2.32}, "height_of_its_Mo_above_the_undisturbed_layer's_highest_heavy_atom_Å": -2.5, "bonded_neighbours_Å": {"Pt85": "Mo143 2.50, 9 Pt at 2.73 to 2.85", "Pt98": "Cl144 2.32, 9 Pt at 2.73 to 2.86", "Mo143": "Cl147 2.31, Cl148 2.36, Cl146 2.45, Cl145 2.45, Pt85 2.50, Pt89 2.90", "Cl144": "Pt98 2.32"}, "bader_charges_e": {"Pt85": -0.21, "Pt98": 0.14, "Mo143": 1.68, "Cl144": -0.44}, "moments_muB": {"cell": 0.71, "Pt85": 0.0, "Pt98": -0.01, "Mo143": 1.65, "Cl144": 0.0}, "work_function_eV": 4.6, "dipole_e_Å": 1.14}, {"state": "the products on the surface", "energy_eV": -3.82, "lengths_Å": {"Mo143–Cl144": 5.23, "Mo143–Pt85": 2.5, "Cl144–Pt98": 2.4}, "height_of_its_Mo_above_the_undisturbed_layer's_highest_heavy_atom_Å": -2.5, "bonded_neighbours_Å": {"Pt85": "Mo143 2.50, 9 Pt at 2.70 to 2.89", "Pt98": "Cl144 2.40, 9 Pt at 2.68 to 2.92", "Mo143": "Cl147 2.29, Cl148 2.34, Cl145 2.46, Cl146 2.46, Pt85 2.50, Pt89 2.84", "Cl144": "Pt98 2.40, Pt96 2.52"}, "bader_charges_e": {"Pt85": -0.21, "Pt98": 0.08, "Mo143": 1.68, "Cl144": -0.39}, "moments_muB": {"cell": 1.34, "Pt85": 0.01, "Pt98": -0.01, "Mo143": 1.61, "Cl144": 0.0}, "work_function_eV": 4.55, "dipole_e_Å": 1.18}], "positions_Å": {"the reaction's top": "Pt84 6.89 3.97 12.84; Pt85 8.32 6.43 12.88; Pt89 9.72 3.98 12.91; Pt90 11.16 6.44 12.84; Pt98 6.96 8.79 12.90; Mo143 8.84 5.57 15.16; Cl144 7.10 8.58 15.20; Cl145 6.75 4.29 15.23; Cl146 10.99 6.74 15.24; Cl147 8.48 6.19 17.36; Cl148 10.00 3.54 15.39"}, "notes_on_the_results": {"doubts": ["Its saddle wasn't followed down to the reactants and the products."]}}], "not_searched": ["No further reaction was searched, since in the learned potential the precursor reacts freely with the face itself."], "note_on_the_rates": "The bound precursor hardly leaves at these temperatures, so its metal is taken up however slowly it then reacts.", "rates": {"celsius": [250, 400, 550], "gas_pressure_Pa": 10, "log10_collisions_with_a_site_per_second": [4.1, 4.1, 4.0], "the_whole_molecule": {"vibrations": "estimated", "entropy_of_adsorption_J_per_mol_K_at_400_C_and_1_bar": -197, "desorption": {"log10_prefactor_per_second_at_400_C": 18.2, "arrhenius_activation_energy_eV_at_400_C": {"r²SCAN+rVV10": 3.63, "rev-vdW-DF2": 2.93, "optB88-vdW": 2.93}, "log10_rate_constant_per_second": {"r²SCAN+rVV10": [-16.8, -9.0, -4.1], "rev-vdW-DF2": [-10.1, -3.8, 0.2], "optB88-vdW": [-10.1, -3.7, 0.2], "spread": [6.7, 5.3, 4.3]}}, "log10_share_of_sites_taken_if_it_did_not_react": {"r²SCAN+rVV10": [0.0, 0.0, 0.0], "rev-vdW-DF2": [0.0, 0.0, 0.0], "optB88-vdW": [0.0, 0.0, 0.0], "spread": [0.0, 0.0, 0.0]}}, "reactions": [{"equation": "MoCl₅ → MoCl₄* + Cl*", "note": "By r²SCAN+rVV10 at 250 °C its product mostly falls back, so its rate rests on the assumed further step, and would be higher if that is quicker, as when its parts move apart on the metal or one of them desorbs.", "vibrations": "from the clean face and estimated", "over_its_transition_state_from_the_bound_molecule": {"log10_prefactor_per_second_at_400_C": 13.2, "arrhenius_activation_energy_eV_at_400_C": {"r²SCAN+rVV10": 0.14, "rev-vdW-DF2": 0.25, "optB88-vdW": 0.17}, "log10_rate_constant_per_second": {"r²SCAN+rVV10": [11.9, 12.2, 12.4], "rev-vdW-DF2": [10.8, 11.3, 11.7], "optB88-vdW": [11.6, 11.9, 12.2], "spread": [1.1, 0.9, 0.7]}}, "log10_reverse_rate_constant_per_second": {"r²SCAN+rVV10": [10.7, 11.1, 11.4], "rev-vdW-DF2": [10.9, 11.3, 11.5], "optB88-vdW": [10.9, 11.3, 11.5], "spread": [0.2, 0.2, 0.1]}, "log10_rate_of_first_reaching_its_product_per_site_per_second": {"r²SCAN+rVV10": [4.1, 4.1, 4.0], "rev-vdW-DF2": [4.1, 4.1, 4.0], "optB88-vdW": [4.1, 4.1, 4.0], "spread": [0.0, 0.0, 0.0]}, "log10_rate_per_site_per_second": {"r²SCAN+rVV10": [1.2, 1.1, 1.0], "rev-vdW-DF2": [-0.1, 0.1, 0.2], "optB88-vdW": [0.7, 0.7, 0.7], "spread": [1.3, 1.0, 0.8]}}]}}, "run_times": ["annealing of the layer with the learned potential PET-MAD and D3(BJ), 2 runs (142 to 163 atoms): 350 to 596 s each on 16 vCPUs (Intel Xeon).", "search for the precursor's poses on the layer with the learned potential PET-MAD and D3(BJ), 2 runs (148 to 169 atoms): 599 to 803 s each on 16 vCPUs (Intel Xeon).", "search for the precursor's reaction in the layer with the learned potential PET-MAD and D3(BJ), 2 runs (148 to 169 atoms): 2,230 to 3,831 s each on 16 vCPUs (Intel Xeon).", "r²SCAN+rVV10 relaxation of a molecule in the DFT code, with the learned potential PET-MAD choosing the steps (6 atoms): 93 s on 8 vCPUs (AMD EPYC).", "r²SCAN+rVV10 single point of a molecule in the DFT code, with a search for lower electronic states (6 atoms): 97 s on 8 vCPUs (AMD EPYC).", "r²SCAN+rVV10 relaxation, with the learned potential PET-MAD choosing the steps, 7 runs (148 to 169 atoms): 1,116 to 2,963 s each on 32 vCPUs (AMD EPYC, Intel Xeon).", "anneals by molecular dynamics, and relaxations with a learned potential, and not DFT, 5 runs (148 to 169 atoms): 108 to 195 s each on one shared H100.", "r²SCAN+rVV10 single point, with a search for lower electronic states, 7 runs (148 to 169 atoms): 649 to 3,219 s each on 32 vCPUs (AMD EPYC, Intel Xeon).", "r²SCAN+rVV10 relaxation, with the learned potential PET-MAD choosing the steps, 3 runs (142 to 163 atoms): 139 to 473 s each on 16 vCPUs (AMD EPYC, Intel Xeon).", "r²SCAN+rVV10 single point, with a search for lower electronic states, 2 runs (142 to 163 atoms): 3,340 to 6,036 s each on 16 vCPUs (Intel Xeon).", "r²SCAN+rVV10 search for a saddle in the DFT code, with the learned potential PET-MAD choosing the steps, 4 runs (148 to 169 atoms): 2,890 to 12,172 s each on 32 vCPUs (AMD EPYC, Intel Xeon).", "rev-vdW-DF2 single point, with a search for lower electronic states, 2 runs (142 to 163 atoms): 1,031 to 3,756 s each on 16 vCPUs (AMD EPYC, Intel Xeon).", "optB88-vdW single point, with a search for lower electronic states, 2 runs (142 to 163 atoms): 1,062 to 1,561 s each on 16 vCPUs (Intel Xeon).", "rev-vdW-DF2 single point of a molecule in the DFT code, with a search for lower electronic states (6 atoms): 44 s on 8 vCPUs (AMD EPYC).", "optB88-vdW single point of a molecule in the DFT code, with a search for lower electronic states (6 atoms): 38 s on 8 vCPUs (AMD EPYC).", "rev-vdW-DF2 single point, with a search for lower electronic states, 6 runs (148 to 169 atoms): 380 to 888 s each on 32 vCPUs (AMD EPYC, Intel Xeon).", "optB88-vdW single point, with a search for lower electronic states, 6 runs (148 to 169 atoms): 392 to 1,786 s each on 32 vCPUs (Intel Xeon)."]}